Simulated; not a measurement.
{"formula": "Cu6GeSi", "space_group": "P4/mmm", "property": "electric field gradients and quadrupole couplings", "method": {"name": "r²SCAN", "program": "dft", "known_error": "In our tests on 74 crystals, 83 quadrupole couplings of various elements lay typically 10% from the measured ones, and within 25% four times in five, though small ones can be far off."}, "notes": ["The gradients are for atoms at rest. Vzz is the tensor's principal value of largest size. A coupling is the size of eQVzz/h, for the isotope's tabulated quadrupole moment Q (Stone, IAEA, INDC(NDS)-0833, 2021). A site's number counts its element's sites in the structure's order."], "caution": "Some of these results are doubtful; see the notes after them.", "structure": {"cell": {"a": 3.635, "c": 7.271}, "sites": [["Cu", "1a", 0, 0, 0], ["Cu", "1b", 0, 0, 0.5], ["Cu", "4i", 0, 0.5, 0.258], ["Ge", "1c", 0.5, 0.5, 0], ["Si", "1d", 0.5, 0.5, 0.5]], "relaxed_in": "r²SCAN", "starting_structure": "a calculated one from the Alexandria database"}, "values": {"sites": {"Cu1": {"Vzz_1e21_V_per_m2": -2.76, "asymmetry": 0.0, "Vzz_axis": "along c", "isotope": "63Cu", "quadrupole_coupling_size_MHz": 14.7, "highest_NQR_line_MHz": 7.35}, "Cu2": {"Vzz_1e21_V_per_m2": -2.78, "asymmetry": 0.0, "Vzz_axis": "along c", "isotope": "63Cu", "quadrupole_coupling_size_MHz": 14.8, "highest_NQR_line_MHz": 7.4}, "Cu3": {"Vzz_1e21_V_per_m2": -2.77, "asymmetry": 0.0, "Vzz_axis": "at right angles to c", "isotope": "63Cu", "quadrupole_coupling_size_MHz": 14.7, "highest_NQR_line_MHz": 7.36}, "Ge": {"Vzz_1e21_V_per_m2": 0.85, "asymmetry": 0.0, "isotope": "73Ge", "quadrupole_coupling_size_MHz": 4.03, "highest_NQR_line_MHz": 0.672}, "Si": {"Vzz_1e21_V_per_m2": -0.41, "asymmetry": 0.0}}}, "ground_state": {"method": "r²SCAN", "program": "dft", "energy_above_hull_meV_per_atom": 48, "magnetic_order": "none"}, "notes_on_the_results": {"notes": ["By Löwdin's projections, Cu1's d orbitals hold 9.74 electrons, and dxy + dx²−y² − (dxz + dyz)/2 − dz² is −0.06, with z along the axis of Vzz; Cu2's d orbitals hold 9.74 electrons, and dxy + dx²−y² − (dxz + dyz)/2 − dz² is −0.05, with z along the axis of Vzz; Cu3's d orbitals hold 9.74 electrons, and dxy + dx²−y² − (dxz + dyz)/2 − dz² is −0.05, with z along the axis of Vzz. These counts move charge from anions to cations, so they compare only between sites with like neighbours, and to about 0.03 electron. A positive imbalance makes Vzz more positive, but uneven p orbitals, which aren't counted, often outweigh it.", "At Ge and Si, a coarser mesh of k-points may change the gradient by up to a quarter, or by 0.04 × 10²¹ V/m² where it is small."]}, "run_times": {"this_property": ["r²SCAN single point with electric field gradients (8 atoms, 4,046 k-points): 20 s on 16 vCPUs (AMD EPYC).", "r²SCAN single point with electric field gradients (8 atoms, 1,960 k-points): 32 s on 4 vCPUs (AMD EPYC).", "r²SCAN single point (8 atoms, 968 k-points): 30 s on 4 vCPUs (AMD EPYC).", "Together these used 9.5 vCPU-minutes."]}}